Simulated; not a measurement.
{"material": "AlN with P on 2.08% of the anion sites, stress-free", "wanted": "its permittivity, stiffness and piezoelectric constants", "series": ["Wurtzites with 1 P on anion sites, in a cell of 48 formula units, stress-free: the host changes", "AlN with n P on anion sites, in a cell of 48 formula units, stress-free: the number n changes"], "method": "Plane-wave PAW DFT in our DFT code, at 0 K, in a neutral periodic cell of 48 formula units, Al48PN47, with a smooth cutoff centred at 570 eV (510 in HSE06). Structures were searched with the learned potential PET-MAD, and relaxed on the forces of r²SCAN+rVV10. Vacancies and guest anions are on the lowest sites that a search of the stress-free phase found. The cell's a and c are relaxed, and it keeps its hexagonal shape. Values in r²SCAN, PBEsol, LDA and HSE06 are each relaxed again in that functional, on its own lattice. Gaps are between the last filled and the first empty level on four k-points that include Γ, after a search for lower electronic states. Optical permittivities and Born charges are by perturbation theory, on k-points that our DFT code refines. The ions' harmonic response, the stiffness and the Berry phases are by finite differences on the k-point (¼, ¼, ¼), and in HSE06 on those four points.", "definitions": "Permittivities are relative and at fixed strain, stiffnesses are at fixed field, and piezoelectric constants are the proper ones. All are those of one domain, with no part from moving walls, hopping defects or a change of phase. Axis 3 is c, from a cation to the anion that it bonds along c, and the tensors are averaged about it. d33f = e33/C33 and e31f = e31 − e33·C13/C33 are a clamped film's, kt² = e33²/(e33² + ε₀·ε33·C33), and the sound speed is the longitudinal one at open circuit. The effective polar frequency is that at which one vibration with all the Born charges' strength would give the ions' part of the permittivity. The shifts are means along axis 3, for a field or a strain along it, and linearity is tested only there. Coordinations are Hoppe's effective ones.", "known_errors": ["Mean errors of r²SCAN+rVV10 against measurements at room temperature, with marks that were set beforehand: undoped wurtzites' stiffness, 5% on 15 values (mark 10%); undoped wurtzites' piezoelectric constants, 17% on 6 values (mark 20%); undoped wurtzites' static permittivity, 8% on 5 values (mark 15%); AlScN's stiffness, 5% on 14 values (mark 10%) and 8% on 6 changes with doping (mark 50%); AlScN's piezoelectric constants e, 10% on 11 values (mark 20%) and 22% on 2 changes with doping (mark 50%); AlScN's piezoelectric constants d, 13% on 7 values (mark 30%); d33 in wurtzite alloys other than AlScN, 57% on 4 values (mark 30%), which misses; their gain in d33, 37% on 6 changes with doping (mark 50%); AlN alloys' coupling, 36% on 7 values (mark 30%) and 65% on 2 changes with doping (mark 50%), which misses; AlN alloys' sound speed, 6% on 5 values (mark 7%) and 20% on 3 changes with doping (mark 50%); AlN alloys' static permittivity, 19% on 8 values (mark 20%); wurtzites' optical permittivity, 12% on 11 values (mark 10%) and 37% on 5 changes with doping (mark 50%), which misses.", "For AlN and its alloys alone, the sizes were off by these amounts: static permittivity −35 to +15% (9 values); constants e −13 to +24% (14 values); constants d −22 to +28% (9 values); coupling −4 to +94% (7 values); stiffness −16 to +14% (19 values); optical permittivity −6 to −3% (3 values).", "Most alloys' measured values are films' or resonators', and laboratories differ by up to about half, so that error may not all be the method's. Strained films, GaN's piezoelectric constants and hosts other than AlN, GaN and ZnO weren't checked against measurements.", "Against denser k-meshes, in three alloys, the semilocal permittivities, stiffnesses and e33 moved by 0.2% at most, and the shears' e by under 2%.", "In 8 polar cells VASP, along our DFT code's patterns of shifts, differed on average by 12.6% in the ions' part of ε33, 1.2% in e33 and 0.3% in C33.", "In 12 nitride alloys, the standard deviation between two or three quasi-random arrangements was 0 to 8% in e33, 1 to 12% in d33f and 0 to 5% in ε33."], "phases": {"wurtzite": {"static_permittivity_33": {"r²SCAN+rVV10": 9.42, "r²SCAN": 9.43, "PBEsol": 10.11, "LDA": 9.85, "HSE06": 9.41}, "static_permittivity_11": {"r²SCAN+rVV10": 7.91, "r²SCAN": 7.93, "PBEsol": 8.44, "LDA": 8.25, "HSE06": 7.88}, "optical_permittivity_33": {"r²SCAN+rVV10": 4.5, "r²SCAN": 4.48, "PBEsol": 4.91, "LDA": 4.81, "HSE06": 4.42}, "optical_permittivity_11": {"r²SCAN+rVV10": 4.29, "r²SCAN": 4.28, "PBEsol": 4.66, "LDA": 4.57, "HSE06": 4.23}, "e33_C_per_m2": {"r²SCAN+rVV10": 1.5, "r²SCAN": 1.46, "PBEsol": 1.58, "LDA": 1.64, "HSE06": 1.52}, "e31_C_per_m2": {"r²SCAN+rVV10": -0.58, "r²SCAN": -0.56, "PBEsol": -0.62, "LDA": -0.64, "HSE06": -0.58}, "e15_C_per_m2": {"r²SCAN+rVV10": -0.31, "r²SCAN": -0.29, "PBEsol": -0.34, "LDA": -0.36, "HSE06": -0.31}, "d33_pm_per_V": {"r²SCAN+rVV10": 5.2, "r²SCAN": 5.0, "PBEsol": 6.1, "LDA": 6.1, "HSE06": 5.3}, "d31_pm_per_V": {"r²SCAN+rVV10": -2.1, "r²SCAN": -2.0, "PBEsol": -2.5, "LDA": -2.5, "HSE06": -2.2}, "d15_pm_per_V": {"r²SCAN+rVV10": -2.6, "r²SCAN": -2.5, "PBEsol": -3.1, "LDA": -3.2, "HSE06": -2.7}, "d33f_pm_per_V": {"r²SCAN+rVV10": 4.01, "r²SCAN": 3.89, "PBEsol": 4.59, "LDA": 4.54, "HSE06": 4.1}, "e31f_C_per_m2": {"r²SCAN+rVV10": -1.0, "r²SCAN": -0.96, "PBEsol": -1.1, "LDA": -1.15, "HSE06": -1.02}, "thickness_coupling_kt2_percent": {"r²SCAN+rVV10": 6.7, "r²SCAN": 6.4, "PBEsol": 7.5, "LDA": 7.9, "HSE06": 7.0}, "C33_GPa": {"r²SCAN+rVV10": 375, "r²SCAN": 374, "PBEsol": 345, "LDA": 361, "HSE06": 372}, "C11_GPa": {"r²SCAN+rVV10": 397, "r²SCAN": 396, "PBEsol": 368, "LDA": 385, "HSE06": 396}, "C12_GPa": {"r²SCAN+rVV10": 138, "r²SCAN": 135, "PBEsol": 134, "LDA": 141, "HSE06": 139}, "C13_GPa": {"r²SCAN+rVV10": 105, "r²SCAN": 103, "PBEsol": 105, "LDA": 110, "HSE06": 107}, "C44_GPa": {"r²SCAN+rVV10": 119, "r²SCAN": 119, "PBEsol": 107, "LDA": 112, "HSE06": 119}, "sound_speed_along_c_km_per_s": {"r²SCAN+rVV10": 11.1, "r²SCAN": 11.09, "PBEsol": 10.74, "LDA": 10.88, "HSE06": 11.07}, "gap_eV": {"r²SCAN+rVV10": 4.09, "r²SCAN": 4.11, "PBEsol": 3.36, "LDA": 3.59, "HSE06": 4.72}, "lattice_constants_A": {"r²SCAN+rVV10": [3.119, 4.999], "r²SCAN": [3.123, 5.006], "PBEsol": [3.128, 5.009], "LDA": [3.104, 4.971], "HSE06": [3.12, 4.995]}, "what_explains_them_in_r²SCAN+rVV10": {"c_over_a": 1.603, "mean_u": 0.3816, "least_and_most_buckling_of_a_column_A": [0.41, 0.62], "volume_per_cation_site_A3": 21.06, "density_g_per_cm3": 3.259, "by_element": {"Al": {"coordination": 4.0, "bond_A": 1.895, "bader_charge_e": 2.5, "born_charge_11_33_e": [2.53, 2.7], "shift_against_N_pm_per_MV_per_cm": 0.21, "shift_against_N_pm_per_percent_of_strain": 0.93}, "N": {"coordination": 4.0, "bond_A": 1.893, "bader_charge_e": -2.5, "born_charge_11_33_e": [-2.55, -2.71]}, "P": {"coordination": 4.0, "bond_A": 2.193, "bader_charge_e": -2.37, "born_charge_11_33_e": [-1.64, -1.94], "shift_against_N_pm_per_MV_per_cm": 0.11, "shift_against_N_pm_per_percent_of_strain": -0.34}}, "vacancies'_and_guest_anions'_sites": [{"what": "P", "bonded_sites": ["Al", "Al", "Al", "Al"]}], "effective_polar_frequency_11_33_per_cm": [670, 612], "ions'_part_of_the_permittivity_33": {"linear": 4.92, "between fields of ±1 MV/cm": 4.91}, "with_the_ions_clamped": {"e33_C_per_m2": -0.43, "C33_GPa": 464}, "ions'_part_of_e33_C_per_m2": {"linear": 1.94, "between strains of ±0.5%": 1.94}}}}, "changes": {"from": "AlN, stress-free", "the wurtzite phase's static permittivity along c": {"r²SCAN+rVV10": 0.27, "r²SCAN": 0.26, "PBEsol": 0.32, "LDA": 0.32, "HSE06": 0.26, "methods_agree_on_the_sign": "yes"}, "the wurtzite phase's e33, in C/m²": {"r²SCAN+rVV10": -0.01, "r²SCAN": 0.0, "PBEsol": -0.01, "LDA": 0.0, "HSE06": -0.01, "methods_agree_on_the_sign": "too close to tell"}, "the wurtzite phase's d33 with its plane clamped, in pm/V": {"r²SCAN+rVV10": 0.09, "r²SCAN": 0.08, "PBEsol": 0.11, "LDA": 0.11, "HSE06": 0.08, "methods_agree_on_the_sign": "yes"}, "the wurtzite phase's thickness coupling kt², in %": {"r²SCAN+rVV10": -0.1, "r²SCAN": 0.0, "PBEsol": -0.1, "LDA": 0.0, "HSE06": -0.1, "methods_agree_on_the_sign": "too close to tell"}, "the wurtzite phase's C33, in GPa": {"r²SCAN+rVV10": -9, "r²SCAN": -10, "PBEsol": -9, "LDA": -10, "HSE06": -9, "methods_agree_on_the_sign": "yes"}}, "r²SCAN+rVV10_structure_of_the_wurtzite_phase": {"cell_A": [[9.358, 0.0, 0.0], [0.0, 10.806, 0.0], [0.0, 0.0, 9.999]], "fractional_positions": {"Al": "0.9975 0.9950 0.0003; 0.1667 0.2249 0.0106; 0.9970 0.1640 0.2522; 0.1667 0.4164 0.2446; 0.9995 0.9991 0.5011; 0.1667 0.2463 0.4925; 0.0011 0.1659 0.7496; 0.1667 0.4166 0.7153; 0.9774 0.5124 0.0106; 0.1667 0.7487 0.9999; 0.9991 0.6702 0.2523; 0.1667 0.9163 0.2505; 0.9969 0.5019 0.4925; 0.1667 0.7507 0.5016; 0.9990 0.6662 0.7494; 0.1667 0.9159 0.7508; 0.3358 0.9950 0.0003; 0.4989 0.2504 0.9996; 0.3363 0.1640 0.2522; 0.5026 0.4156 0.2524; 0.3338 0.9991 0.5011; 0.5005 0.2496 0.5016; 0.3322 0.1659 0.7496; 0.4992 0.4177 0.7494; 0.3559 0.5123 0.0106; 0.5036 0.7538 0.0005; 0.3342 0.6702 0.2523; 0.5011 0.9169 0.2513; 0.3364 0.5018 0.4925; 0.5008 0.7506 0.5011; 0.3344 0.6661 0.7494; 0.5007 0.9170 0.7501; 0.6667 0.0026 0.0005; 0.8344 0.2504 0.9996; 0.6667 0.1672 0.2503; 0.8307 0.4156 0.2524; 0.6667 0.0007 0.5008; 0.8329 0.2496 0.5016; 0.6667 0.1675 0.7513; 0.8342 0.4177 0.7494; 0.6667 0.5005 0.0001; 0.8297 0.7538 0.0006; 0.6667 0.6667 0.2510; 0.8322 0.9169 0.2514; 0.6667 0.5000 0.5015; 0.8325 0.7506 0.5011; 0.6667 0.6668 0.7502; 0.8326 0.9170 0.7501", "N": "0.9993 0.9982 0.1911; 0.1667 0.2440 0.1985; 0.9971 0.1648 0.4407; 0.1667 0.4165 0.4394; 0.9999 0.9988 0.6912; 0.1667 0.2450 0.6810; 0.9969 0.1592 0.9410; 0.9949 0.5030 0.1985; 0.1667 0.7498 0.1906; 0.9997 0.6698 0.4407; 0.1667 0.9170 0.4413; 0.9956 0.5026 0.6809; 0.1667 0.7492 0.6922; 0.9947 0.6727 0.9410; 0.1667 0.9152 0.9416; 0.3341 0.9982 0.1911; 0.4998 0.2501 0.1905; 0.3362 0.1648 0.4407; 0.5023 0.4153 0.4408; 0.3334 0.9988 0.6912; 0.4993 0.2503 0.6923; 0.3364 0.1592 0.9410; 0.5051 0.4175 0.9406; 0.3384 0.5030 0.1985; 0.5013 0.7511 0.1912; 0.3336 0.6698 0.4407; 0.5008 0.9168 0.4415; 0.3377 0.5025 0.6809; 0.5008 0.7506 0.6910; 0.3387 0.6726 0.9410; 0.5032 0.9174 0.9404; 0.6667 0.0009 0.1914; 0.8335 0.2501 0.1905; 0.6667 0.1669 0.4413; 0.8310 0.4153 0.4408; 0.6667 0.0011 0.6910; 0.8340 0.2503 0.6923; 0.6667 0.1681 0.9414; 0.8282 0.4175 0.9406; 0.6667 0.5004 0.1908; 0.8320 0.7511 0.1912; 0.6667 0.6663 0.4413; 0.8325 0.9168 0.4415; 0.6667 0.5004 0.6912; 0.8325 0.7506 0.6910; 0.6667 0.6670 0.9413; 0.8302 0.9174 0.9404", "P": "0.1666 0.4157 0.9378"}}, "run_times": ["one phase's search with PET-MAD, and its r²SCAN+rVV10 relaxations in our DFT code, 2 runs (96 atoms): 171 to 506 s each on 8 vCPUs (Intel Xeon).", "r²SCAN+rVV10 relaxations and responses to fields and strains, for 1 phase, in our DFT code (96 atoms): 683 s on 16 vCPUs (Intel Xeon 6975P-C).", "the phases relaxed again in r²SCAN, in our DFT code, with steps from PET-MAD (96 atoms): 42 s on 8 vCPUs (AMD EPYC).", "r²SCAN relaxations and responses to fields and strains, for 1 phase, in our DFT code (96 atoms): 1,782 s on 16 vCPUs (Intel Xeon).", "the phases relaxed again in PBEsol, in our DFT code, with steps from PET-MAD (96 atoms): 52 s on 8 vCPUs (Intel Xeon).", "PBEsol relaxations and responses to fields and strains, for 1 phase, in our DFT code (96 atoms): 906 s on 16 vCPUs (Intel Xeon).", "the phases relaxed again in LDA, in our DFT code, with steps from PET-MAD (96 atoms): 28 s on 8 vCPUs (AMD EPYC).", "LDA relaxations and responses to fields and strains, for 1 phase, in our DFT code (96 atoms): 495 s on 16 vCPUs (Intel Xeon).", "HSE06 relaxations and responses to fields and strains, for 1 phase, in our DFT code (96 atoms): 103 s on one H100."]}